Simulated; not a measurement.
{"what": "Modifying a surface, as before an etch: N replaced by 3 F, on bare NbN(100)", "coverage": "8 exchanges in the cell, which is 10.3 per nm², or 1 for each (1×1) cell of the unreconstructed face", "series": "The coverage changes, through 1, 2, 4, 6 and 8 in the cell.", "method": "Plane-wave PAW DFT in our DFT code, with a smooth cutoff centred on 570 eV, a shifted 4×4 mesh, a dipole correction, and Gaussian smearing of 0.2 eV, extrapolated to zero. Slabs and gases were relaxed in r²SCAN+rVV10. RPBE and rev-vdW-DF2 are single points on the r²SCAN+rVV10 structures and lattice, and of those only rev-vdW-DF2 has dispersion. The cell keeps the untreated lattice, so a modified layer can be strained. Energies have no zero-point, thermal or spin–orbit terms, and none is a barrier. Each slab's energy had a search for lower electronic states, spin-polarised ones included. Each gas is the lowest of a few shapes, in each functional's own lowest spin, which needn't be the measured ground state.", "starting_surface": "Nb₃₂N₃₂, over 77.5 Å². The slab was cut from the bulk crystal, with 4 atomic layers. The lowest 2 are held at the bulk's places.", "search": "Basin hopping with short anneals, on the learned potentials PET-MAD-XS and PET-MAD-S (1.6), which have no spin, tried 24,706 structures, with the added atoms on the surface, in its bonds and beneath it. From the lowest, 400 more were tried on another learned potential. The surface's own atoms could move, but none was added or lost beyond the exchange, which fixes only the net composition. A structure didn't count if a molecule had come off, if two like added atoms had bonded, if one lay among the held atoms, or if it stood over 6 Å above the starting top. DFT calculated 20 of them and relaxed 5, with PET-MAD-S choosing the optimiser's steps. DFT ranked them without spin, apart from the few that had a search for lower states, and then tried 18 of the others again with spin. The lowest in this cell needn't be the real surface's form, nor one that it can reach.", "known_errors": "This surface's values haven't been checked against measurements. On elemental metals, r²SCAN+rVV10 overbound 14 measured adatoms by a mean 12% of their bonds (0.41 eV), and RPBE erred by 5%. Against nine measured enthalpies of reactions among main-group gases, the bare electronic energies were off by a mean 2% (0.16 eV) in r²SCAN+rVV10, 8% in RPBE, 5% in rev-vdW-DF2 and 2% in HSE06. Against four of tungsten's fluorides, which also lack spin–orbit coupling, r²SCAN+rVV10 overbound by a mean 7% (0.9 eV). Removal energies haven't been checked against measurements, and aren't etch rates. They can jump by several eV between coverages, with how well the hole heals. Of about 1,600 whose remaining atoms another calculation also reached, a fifth were over 10% lower with the rest in its lowest known form. RPBE's removal energies can be far below the others'. In one test each on Si, TiN and HfO₂, relaxing the slabs in RPBE at its own volume raised them by 1, 5 and 19% (up to 0.65 eV), which closed under a fifth of that difference. A second search, twice as hard and from another seed, ended over 0.05 eV a cell above or below the first in 3 of 78 plain overlayers, and in 33 of 76 rebuilt layers. Those 33 differed by a median 3% of the mean reaction energy (0.04 eV), and four by over 10%. On the same structures and one k-point, VASP differed from our DFT code by a mean 0.7% in both 173 reaction energies (0.01 eV) and 100 removal energies (0.03 eV). Lower structures can still have been missed. A rebuilt layer's shift of levels depends on the structure that its search ended in, which all the methods share. In 76 such layers a second search moved it by a mean 22% (0.24 eV) in r²SCAN+rVV10, and by up to 2 eV, with a change of sign. It moved 78 plain overlayers' shifts by a mean 4%, and seven of those by 0.05 to 0.5 eV.", "doubts": ["Some of these results are doubtful; see the notes after them."], "lowest_structure_in_r²SCAN+rVV10": "Back bonds broken in the cell, besides those of the atoms that were exchanged: 16. Added atoms that lie beneath a neighbour: 12. Atoms other than H, N, O, S and halogens that lie over 1.2 Å from the starting places that they best match: 8 Nb (up to 4.3 Å; 8 lifted by over 1.5 Å, and at most 4.3). With so many moved, another matching of the atoms could give far fewer broken and new bonds. New bonds among the surface's own atoms: 4 Nb–N. The added atoms have parted a group of 24 of its own atoms from the rest, so which atom came from where is unsure.", "reaction_energies_eV (negative is downhill)": [{"reaction": "N(surface) + 3 HF(g) → 3 F(surface) + NH₃(g)", "mean_from_the_starting_surface": {"r²SCAN+rVV10": -2.84, "RPBE": -1.82, "rev-vdW-DF2": -2.12}, "methods_on_its_sign": "they agree", "mean_from_6_to_8_in_the_cell": {"r²SCAN+rVV10": -1.55, "RPBE": 0.34, "rev-vdW-DF2": -0.82}}, {"reaction": "N(surface) + 3/2 F₂(g) → 3 F(surface) + 1/2 N₂(g)", "mean_from_the_starting_surface": {"r²SCAN+rVV10": -10.28, "RPBE": -9.11, "rev-vdW-DF2": -9.41}, "methods_on_its_sign": "they agree"}], "taking_off_an_atom": {"about": "The energy to take one atom of the surface into the gas, alone or with ligands from within 5 Å. PET-MAD-S ranked up to 12 unlike atoms that have enough within that reach, mostly with only their own and the nearest others, and DFT relaxed what the easiest of those left behind. That had no further search, so each value is an upper bound on its reaction's energy in this cell. A lone atom was taken from a modified site. Bonds and moves are net changes, since a like atom can drop into the hole. Only these products were tried.", "from_this_surface": [{"leaves_as": "Nb(g)", "its_unpaired_electrons_in_r²SCAN+rVV10": 5, "energy_eV": {"r²SCAN+rVV10": 8.62, "RPBE": 7.78, "rev-vdW-DF2": 9.07}, "methods_on_the_sign": "they agree", "bonds_cut": {"Nb–N": 1, "Nb–Nb": 1, "Nb–F": 3}, "net_bonds_gained_by_the_rest": {"Nb–F": 2}, "atoms_tried": 4, "largest_move_of_the_rest_Å": 1.32}, {"leaves_as": "NbF₅(g)", "its_unpaired_electrons_in_r²SCAN+rVV10": 0, "energy_eV": {"r²SCAN+rVV10": 5.38, "RPBE": 1.68, "rev-vdW-DF2": 4.42}, "methods_on_the_sign": "they agree", "bonds_cut": {"Nb–N": 2, "Nb–F": 9}, "its_ligands": "It had 3 of its 5 ligands, and took 2 from other atoms.", "atoms_tried": 4, "largest_move_of_the_rest_Å": 1.5}, {"leaves_as": "NF₃(g)", "its_unpaired_electrons_in_r²SCAN+rVV10": 0, "energy_eV": {"r²SCAN+rVV10": 14.62, "RPBE": 11.32, "rev-vdW-DF2": 13.56}, "methods_on_the_sign": "they agree", "bonds_cut": {"Nb–F": 8, "Nb–N": 4}, "net_bonds_gained_by_the_rest": {"Nb–Nb": 1}, "its_ligands": "It had none of its 3 ligands, and took 3 from other atoms.", "atoms_tried": 5, "largest_move_of_the_rest_Å": 0.83}], "from_the_starting_surface": [{"leaves_as": "Nb(g)", "its_unpaired_electrons_in_r²SCAN+rVV10": 5, "energy_eV": {"r²SCAN+rVV10": 8.64, "RPBE": 7.92, "rev-vdW-DF2": 9.38}, "methods_on_the_sign": "they agree", "bonds_cut": {"Nb–N": 5}, "atoms_tried": 1, "largest_move_of_the_rest_Å": 0.2}]}, "the_modified_layer": {"about": "All in r²SCAN+rVV10, as means over each group. For the surface's own atoms, two numbers are the values before and after the modification. Bonds are judged by distance. A back bond joins two of the starting surface's atoms, other than H and terminal groups, and counts as broken once it's 25% longer or another atom has gone into it. ICOHP (more negative for a stronger covalent bond, and not a bond energy) and the bond order ICOBI come from our DFT code's own, still provisional projection, and compare only between bonds of the same elements. Bader's charges are left out where their basins are in doubt. Löwdin's depend on the projection, and show only trends.", "added_atoms": [{"atoms": "12 F, bonded to 2 Nb", "height_over_those_Å": 1.37, "Bader_charge_e": -0.69, "Löwdin_charge_e": -0.43, "F–Nb": {"length_Å": 2.077, "range_Å": [1.99, 2.2], "ICOHP_eV": -3.43, "ICOBI": 0.38}}, {"atoms": "10 F, bonded to 2 Nb, with at least one of those over 0.6 Å above it", "height_over_those_Å": -0.17, "Bader_charge_e": -0.75, "Löwdin_charge_e": -0.48, "F–Nb": {"length_Å": 2.106, "range_Å": [2.05, 2.18], "ICOHP_eV": -3.27, "ICOBI": 0.33}}, {"atoms": "2 F, bonded to 4 Nb, with at least one of those over 0.6 Å above it", "height_over_those_Å": -0.78, "Bader_charge_e": -0.78, "Löwdin_charge_e": -0.5, "F–Nb": {"length_Å": 2.393, "range_Å": [2.24, 2.56], "ICOHP_eV": -1.57, "ICOBI": 0.17}}], "lowest_and_highest_added_atom_over_the_starting_top_Å": [-2.52, 3.35], "mean_distance_to_the_nearest_like_added_atom_Å": {"F": 2.54}, "the_surface's_atoms": [{"atoms": "9 Nb, bonded to 1 F of the added atoms", "rise_Å": 0.0, "Bader_charge_e": [1.86, 2.03], "change_of_Löwdin_charge_e": 0.2, "back_bonds_an_atom": {"before": 5.9, "kept": 4.8, "broken": 0.1, "lost_in_the_exchange": 1.0}, "kept_back_bonds": {"to": "N", "length_Å": [2.203, 2.193], "ICOHP_eV": [-3.44, -3.68], "ICOBI": [0.455, 0.525]}}, {"atoms": "2 Nb, bonded to 2 F of the added atoms", "rise_Å": -0.11, "Bader_charge_e": [1.81, 1.74], "change_of_Löwdin_charge_e": 0.04, "back_bonds_an_atom": {"before": 5.0, "kept": 3.0, "broken": 1.0, "lost_in_the_exchange": 1.0}, "kept_back_bonds": {"to": "N", "length_Å": [2.218, 2.08], "ICOHP_eV": [-3.6, -4.58], "ICOBI": [0.54, 0.65]}}, {"atoms": "5 Nb, bonded to 3 F of the added atoms", "rise_Å": -0.1, "Bader_charge_e": [1.81, 1.77], "change_of_Löwdin_charge_e": 0.11, "back_bonds_an_atom": {"before": 5.0, "kept": 3.0, "broken": 1.0, "lost_in_the_exchange": 1.0}, "kept_back_bonds": {"to": "N", "length_Å": [2.223, 2.114], "ICOHP_eV": [-3.57, -4.26], "ICOBI": [0.532, 0.592]}}, {"atoms": "8 lifted Nb, bonded to 3 F of the added atoms", "rise_Å": 4.12, "Bader_charge_e": [1.6, 1.66], "change_of_Löwdin_charge_e": 0.28, "back_bonds_an_atom": {"before": 6.0, "kept": 1.0, "broken": 1.0, "lost_in_the_exchange": 4.0, "new": {"Nb": 0.5, "N": 0.5}}, "kept_back_bonds": {"to": "N", "length_Å": [2.296, 2.078], "ICOHP_eV": [-2.81, -4.51], "ICOBI": [0.421, 0.648]}}], "broken_back_bonds_in_the_cell": 16}, "levels_eV": {"work_function_before_and_after": {"r²SCAN+rVV10": [3.18, 6.23], "RPBE": [3.0, 5.91], "rev-vdW-DF2": [3.56, 6.3]}, "its_change": {"r²SCAN+rVV10": 3.05, "RPBE": 2.91, "rev-vdW-DF2": 2.74}}, "other_structures": {"others_that_r²SCAN+rVV10_relaxed_to_within_0.01_to_0.2_eV_a_cell": 1, "some_with_other_sites_or_bonds (which needn't be the next lowest)": [{"r²SCAN+rVV10_energy_above_this_one_eV_a_cell": 0.46, "added_atoms": "10 F bonded to 1 Nb; 6 F bonded to 2 Nb; 6 F bonded to 3 Nb; 2 F bonded to 2 Nb, with at least one of those over 0.6 Å above it. Broken bonds of the surface's own: 6."}]}, "structure": {"about": "Relaxed in r²SCAN+rVV10, in Cartesian Å, and without its 16 deepest atoms.", "cell": [[8.805, 0.0, 0.0], [0.0, 8.805, 0.0], [0.0, 0.0, 26.0]], "added": ["F 0.48 1.43 12.11", "F 7.37 8.33 12.11", "F 3.07 1.06 12.10", "F 7.74 5.74 12.10", "F 1.02 7.79 12.07", "F 5.15 5.44 11.96", "F 3.36 3.65 11.96", "F 7.24 3.24 11.89", "F 5.56 1.57 11.89", "F 4.90 7.98 11.81", "F 0.83 3.90 11.81", "F 2.74 6.06 11.74", "F 6.60 4.39 7.58", "F 4.42 2.21 7.58", "F 0.13 6.52 7.47", "F 2.29 8.67 7.47", "F 8.68 0.12 6.33", "F 4.30 4.51 6.29", "F 2.09 2.29 6.29", "F 6.52 6.72 6.29", "F 6.69 2.12 6.28", "F 0.08 4.26 6.25", "F 4.55 8.72 6.25", "F 2.36 6.45 6.24"], "others": ["Nb 1.66 0.46 10.76", "Nb 8.34 7.14 10.76", "Nb 4.08 2.29 10.70", "Nb 6.51 4.72 10.70", "Nb 8.64 2.54 10.48", "Nb 6.27 0.16 10.48", "Nb 4.21 6.69 10.42", "Nb 2.12 4.59 10.42", "N 5.37 3.43 9.70", "N 0.90 7.91 9.49", "N 7.61 5.76 9.47", "N 3.05 1.19 9.47", "Nb 8.51 0.29 8.42", "Nb 4.27 4.54 8.39", "Nb 6.51 2.29 8.37", "Nb 6.37 6.81 8.35", "Nb 1.99 2.44 8.35", "Nb 2.13 6.68 8.33", "Nb 8.77 4.53 8.33", "Nb 4.28 0.04 8.33", "N 8.66 2.40 8.31", "N 6.40 0.15 8.31", "N 4.26 6.70 8.27", "N 2.10 4.55 8.27", "Nb 4.40 4.40 4.20", "Nb 6.60 6.60 4.20", "Nb 4.40 0.00 4.20", "Nb 6.60 2.20 4.20", "Nb 0.00 4.40 4.20", "Nb 2.20 6.60 4.20", "Nb 0.00 0.00 4.20", "Nb 2.20 2.20 4.20", "N 6.60 4.40 4.20", "N 0.00 6.60 4.20", "N 6.60 0.00 4.20", "N 0.00 2.20 4.20", "N 2.20 4.40 4.20", "N 4.40 6.60 4.20", "N 2.20 0.00 4.20", "N 4.40 2.20 4.20"]}, "notes_on_the_results": {"doubts": ["An added atom is bonded to a held one, so the slab is thin for this layer.", "In r²SCAN+rVV10 the work function of the slab's held back has moved by -0.42 eV (12%), so the slab is thin for this layer."]}, "run_times": ["r²SCAN+rVV10 relaxation of the starting surface in our DFT code, with other functionals' single points (64 atoms): 2,398 s on 16 vCPUs (Intel Xeon).", "r²SCAN+rVV10 relaxations of a gas in our DFT code, with other functionals' single points, 7 runs (1 to 6 atoms): 56 to 1,851 s each on 8 vCPUs (AMD EPYC, AMD EPYC 9755).", "relaxations with the treatment undone, on the learned potential PET-MAD-S (1.6): 49 s on 32 vCPUs (AMD EPYC 9755).", "r²SCAN+rVV10 relaxations of the surfaces that products leave behind, in our DFT code, with other functionals' single points, 2 runs (63 to 79 atoms): 1,122 to 4,251 s each on 32 vCPUs (Intel Xeon 6975P-C).", "basin hopping on the learned potentials PET-MAD-XS and PET-MAD-S (1.6), 2 runs (80 atoms): 2,109 to 2,374 s each on 16 vCPUs (AMD EPYC).", "random changes to structures, with no calculation, 2 runs: 6 to 7 s each on 4 vCPUs (AMD EPYC).", "relaxations with a learned potential, and not DFT, 2 runs (80 atoms): 12 to 13 s each on one shared H100.", "r²SCAN+rVV10 relaxations of a coverage's candidates in our DFT code, with other functionals' single points, 2 runs (80 atoms): 4,472 to 6,958 s each on 32 vCPUs (AMD EPYC 9755)."]}